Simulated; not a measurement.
{"formula": "In2VBr6", "space_group": "R3", "property": "refractive index and optical absorption", "method": {"name": "r²SCAN+U+rVV10 by independent particles, moved to HSE06's gap, without excitons, local fields, phonons or spin–orbit coupling", "program": "dft", "known_error": "We have no test on magnets, and in our tests on 54 other crystals with direct gaps over 1.2 eV, it missed the refractive index measured below the gap by 3% on average."}, "notes": ["In a magnet one shift for all transitions is crude, and those within an ion's own shell, which colour many such crystals, are missing.", "Spin–orbit coupling, which is left out, may change the gap and this spectrum.", "The onsets share the error of HSE06's gap. In our tests on 44 magnetic insulators of 3d metals, HSE06 missed the measured gap, mostly an edge of absorption, by 0.7 eV on average, and was usually too wide.", "The remaining notes are on the crystal's structure and ground state.", "In our tests on five chlorides and bromides, the gap in r²SCAN with a U was up to 1.5 eV too narrow.", "r²SCAN+U+rVV10 can choose the wrong magnetic order, or give one to a crystal that really has none."], "caution": "Some of these results are doubtful; see the notes after them.", "values": {"refractive_index_at_long_wavelengths": 1.99, "electronic_permittivity": 3.98, "refractive_index_at_589_nm": 2.11, "refractive_index_at_589_nm_by_polarisation": {"across c": 2.1, "along c": 2.12}, "birefringence_at_long_wavelengths": 0.038, "birefringence_at_589_nm": 0.016, "abbe_number": null, "onset_of_direct_absorption_at_1_per_μm_eV": 2.68, "onset_above_band_gap_eV": 0.03, "onset_of_direct_absorption_at_10_per_μm_eV": 2.77, "direct_absorption_at_589_nm_per_μm": 0, "efficiency_of_an_ideal_solar_cell_0.5_μm_thick_by_direct_absorption_percent": 7.7}, "structure": {"cell": {"a": 6.697, "c": 23.598}, "sites": [["In", "3a", 0, 0, 0], ["In", "3a", 0, 0, 0.1682], ["V", "3a", 0, 0, 0.3345], ["Br", "9b", 0.0117, 0.3389, 0.9364], ["Br", "9b", 0.0131, 0.6744, 0.0648]], "relaxed_in": "r²SCAN+U+rVV10 (U = 1 eV on V)", "starting_structure": "a calculated one from the Alexandria database"}, "ground_state": {"method": "r²SCAN+U+rVV10", "program": "dft", "energy_above_hull_meV_per_atom": 50, "magnetic_order": "antiferromagnetic"}, "notes_on_the_results": {"notes": ["Every transition is moved up by 0.67 eV, which makes the least direct gap 2.68 eV, as in HSE06. The band gap in HSE06 is 2.65 eV, and without phonons nothing is absorbed between the two.", "The transition across r²SCAN+U+rVV10's least direct gap is weak: its Kane energy 2|p|²/m is 0.10 eV, as a mean over polarisations (0.12 across c and 0.05 along c). The first transition at that point whose mean Kane energy is 1 eV or more lies 2.43 eV higher. But absorption is strong just above that gap, so the transition across the least direct gap doesn't describe the edge.", "The polarisations' onsets lie close together: their spread, from where one reaches 1 per μm to where all do, is 0.07 eV.", "Up to 10 eV, the mean ε₂, smoothed by 0.1 eV, has peaks of 1.7 at 2.9 eV, 1.3 at 3.6 eV, 5.7 at 6.9 eV and 3.9 at 8.7 eV.", "The mean index rises by 0.1679 from 656 to 486 nm, for an Abbe number of 6.6, which doesn't count, since the crystal absorbs at or near those wavelengths.", "Sunlight (AM1.5G) offers 4.5 mA/cm² above the band gap of 2.65 eV, of which a film 500 nm thick on a mirror, with no reflection at its front, absorbs 3.6. With only the radiative loss of a perfect absorber with that gap, a film's efficiency would be 7.7%.", "The order of its spins splits polarisations that the given structure makes alike, so the spread of the onsets is unsure, and the birefringence may owe something to that order."]}, "run_times": {"this_property": ["HSE06 single point with band energies (18 atoms, 18 k-points, bands at 7 k-points, spin-polarised): 69 s on 32 vCPUs (AMD EPYC).", "r²SCAN+U+rVV10 single point with independent-particle optics (18 atoms, 100 k-points, 196 bands, k·p interpolation between the k-points, spin-polarised): 5.6 min on 16 vCPUs (Intel Xeon).", "r²SCAN+U+rVV10 single point with independent-particle optics (18 atoms, 100 k-points, 1 k-point for the optics, 46 empty bands, spin-polarised): 2.1 min on 16 vCPUs (Intel Xeon).", "Together these used 2.7 vCPU-hours."]}}